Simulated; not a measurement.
{"material": "amorphous SiO₂/largely crystalline HfO₂ with an oxide layer of 50% Lu and 50% Pm", "family": "dipole layers between amorphous silica and largely crystalline hafnia", "design": {"dopant": "Lu", "codopant": "Pm", "share": 50}, "added_cations_1e14_per_cm2": {"Lu": 3.63, "Pm": 3.63}, "method": "Learned potentials made this structure. NEP89 quenched the two films, and PET-MAD relaxed them, and then, with every mass set to 25 u, melted the middle of the stack at 5000 K, held it at 3200 K for 4.5 ps, cooled it to 1400 K in 9 ps and then to 100 K, and relaxed it. r²SCAN in our DFT code at 500 eV (PAW, Γ point, dipole correction) then relaxed it for up to 12 steps, towards 0.12 eV/Å. Atoms tagged 0 stayed where the potentials put them, and those tagged 2 moved as one body. The undoped stacks' and crystalline oxides' values were calculated beforehand in our DFT code, with the same PAW files. A threshold shift is the vacuum step of a blank, which is the same stack with a layer of HfO₂, less this stack's. The learned potential is poor for open 4f shells, so it melted La in place of Pm, and only the DFT relaxation tells the two apart. There Pm is trivalent, with its 4f electrons held in the core, so their levels are left out of the gap.", "check_against_measurements": "This method missed its check: for six elements, differences between mean shifts were 0.32 V off, where 0.25 was allowed and predicting no change gives 0.44. That supports a large change's direction, and not its size. The other quantities are unchecked. No measured shift was compared for Lu. No measured shift was compared for Pm.", "limits": "There is no silicon channel, gate metal or fixed charge, and the layer was put at the interface by hand. The potentials have no explicit long-range electrostatics. PET-MAD's energies favour large dipoles more than r²SCAN's do, so it probably exaggerates differences between layers. The slab's free faces can set its gap. The melt's height is fixed by an assumed volume for each oxide, which the added thickness mostly repeats.", "note": "This is one small glass. Its step scatters from glass to glass by 0.6 to 1.2 V, depending on the layer, so only the mean of many is a prediction. A state's shares are as our DFT code divides it among the atoms, and another division would give other shares.", "caution": "Some of these results are doubtful; see the notes after them.", "zero_of_the_shifts": "The blank only adds HfO₂ to HfO₂, which should shift nothing, yet its vacuum step lies 0.26 ± 0.05 V from that of the stack with no layer, for an unknown cause. So the zero of these shifts is unsure by about that much, and those from the blank were mostly more negative than the measured ones.", "threshold_shift_of_all_cells_V": {"mean": -0.48, "standard_error": 0.073, "cells": 127, "mean_from_the_stack_with_no_layer": -0.215}, "r2SCAN": {"vacuum_step_hafnia_less_silica_eV": -1.324, "slab_gap_eV": 4.269, "highest_filled_state_shares": {"O": 0.87, "Si": 0.01, "Hf": 0.0, "Pm": 0.02, "Lu": 0.1}, "lowest_empty_state_shares": {"O": 0.41, "Si": 0.0, "Hf": 0.58, "Pm": 0.0, "Lu": 0.01}, "threshold_shift_V": -0.572, "largest_force_left_eV_per_angstrom": 0.047, "dopants": {"Lu": {"effective_coordination_number": 4.6, "oxygen_bond_angstrom": 2.156, "share_of_its_oxygens_on_Si": 0.81, "share_of_its_oxygens_on_Hf": 0.06}, "Pm": {"effective_coordination_number": 5.45, "oxygen_bond_angstrom": 2.376, "share_of_its_oxygens_on_Si": 0.55, "share_of_its_oxygens_on_Hf": 0.45}}, "Si_O_Si_bridges": 40, "oxygens_on_one_Si": 16, "O_O_bonds": 0}, "structure_from_the_learned_potentials": {"cell_angstrom": [10.5, 10.5, 29.0], "elements": "O O O O Si Si O Si Si Si Si O O Si O O O O Si O O O Si O O O Si Si O Si Si Si Si O O O O Si O O O Si O Si O O O O Si O O O O O O Si Si O Si O O O O O Si O O O O Si O O Hf O O O O O O O O O O O O O O Hf O Hf O Hf O O Hf O O O O O Hf Hf O Hf O O O O O Hf O Hf Hf Hf O Hf O Hf O Hf O O O O O O Hf Hf Hf O Hf O O O Hf Hf Hf O O O O Hf Hf O Pm O O O O O O O O Pm O Lu Lu Lu O Pm O Lu O Pm", "tags": "11100110101111110100100100100100010101110111101110000011010011101010010111211112112221122211221212112121222222211222121212121112221211212112111211111111111111111111", "positions_angstrom": [[4.423, 3.123, 10.927], [9.756, 7.401, 11.411], [3.14, 3.053, 13.172], [1.158, 9.436, 7.205], [10.282, 9.322, 8.011], [7.725, 4.021, 11.768], [3.453, 0.609, 11.122], [3.871, 9.848, 6.519], [1.932, 4.115, 12.938], [7.702, 5.45, 6.47], [4.585, 8.76, 9.008], [4.12, 5.842, 11.487], [1.58, 4.441, 11.357], [9.446, 6.56, 12.754], [4.321, 8.332, 12.149], [0.665, 3.478, 13.704], [6.388, 6.367, 6.271], [1.918, 7.521, 11.734], [8.786, 3.986, 8.863], [4.925, 8.612, 6.349], [10.367, 4.245, 9.288], [4.45, 1.598, 8.84], [5.206, 7.167, 7.032], [0.27, 9.82, 12.215], [5.641, 7.363, 8.597], [8.546, 9.056, 5.431], [3.376, 7.29, 11.226], [4.771, 2.083, 7.327], [7.656, 3.997, 5.736], [1.421, 4.07, 9.743], [1.164, 9.407, 5.593], [3.706, 4.853, 7.927], [9.131, 0.048, 5.834], [4.849, 4.853, 9.108], [3.899, 6.18, 6.992], [8.109, 3.554, 10.266], [9.299, 10.493, 7.464], [0.091, 3.3, 15.254], [3.454, 7.848, 9.725], [7.549, 2.907, 12.886], [9.624, 7.906, 7.55], [9.825, 9.037, 11.185], [2.107, 8.201, 14.339], [7.988, 9.007, 13.336], [5.609, 9.667, 9.793], [0.422, 7.996, 5.185], [2.11, 2.575, 9.698], [6.357, 4.922, 11.478], [4.938, 4.636, 10.7], [3.931, 3.467, 7.095], [6.352, 2.299, 7.195], [4.395, 0.877, 6.284], [0.125, 0.099, 5.127], [2.744, 9.601, 5.334], [8.125, 7.347, 13.424], [3.556, 1.917, 10.163], [9.46, 7.758, 5.915], [8.292, 9.462, 11.765], [7.792, 2.586, 6.541], [8.871, 6.288, 5.694], [9.754, 4.609, 15.612], [6.382, 9.13, 13.496], [8.819, 5.086, 12.444], [8.246, 1.367, 5.552], [3.667, 1.741, 14.026], [8.867, 2.793, 7.752], [2.494, 0.592, 14.096], [2.251, 5.004, 8.626], [7.91, 5.144, 8.076], [1.595, 6.673, 14.571], [3.472, 9.816, 8.107], [10.228, 9.363, 9.644], [1.612, 2.585, 18.273], [3.015, 6.07, 20.033], [1.338, 9.59, 23.87], [4.989, 1.009, 13.378], [0.207, 9.656, 20.019], [6.047, 10.014, 16.641], [6.249, 5.085, 14.483], [6.58, 6.092, 23.873], [3.007, 9.565, 20.209], [1.855, 9.657, 16.561], [1.652, 7.84, 22.053], [9.395, 9.595, 23.82], [9.392, 6.099, 23.827], [4.59, 6.944, 15.063], [0.276, 2.539, 19.842], [5.433, 0.842, 23.441], [4.182, 4.35, 21.86], [8.024, 6.096, 22.351], [7.962, 0.864, 18.208], [4.381, 7.821, 19.721], [4.182, 0.842, 21.855], [6.908, 4.344, 22.057], [6.997, 6.135, 18.688], [6.907, 0.844, 22.057], [5.481, 2.438, 19.403], [4.138, 6.102, 23.818], [0.293, 6.125, 19.945], [3.097, 4.289, 18.036], [5.436, 4.344, 23.444], [4.212, 0.889, 19.794], [6.906, 7.844, 22.059], [4.33, 4.358, 19.645], [1.655, 0.842, 22.053], [9.434, 0.844, 21.867], [9.394, 2.594, 23.822], [6.581, 9.594, 23.873], [1.653, 4.346, 22.047], [2.77, 9.592, 22.337], [4.139, 9.595, 23.81], [9.513, 0.844, 19.685], [1.642, 9.629, 18.539], [0.19, 0.842, 23.448], [9.434, 4.346, 21.868], [5.432, 7.843, 23.445], [0.587, 4.399, 18.201], [0.19, 4.343, 23.448], [8.279, 6.133, 20.255], [0.188, 7.841, 23.451], [8.251, 7.807, 18.228], [1.336, 6.089, 23.871], [8.294, 4.489, 18.295], [1.337, 2.596, 23.864], [5.544, 6.076, 20.091], [3.026, 2.681, 20.184], [7.133, 2.815, 18.298], [2.773, 6.094, 22.34], [8.022, 9.594, 22.349], [4.14, 2.595, 23.809], [9.739, 4.365, 19.754], [6.581, 2.594, 23.868], [4.252, 2.308, 15.419], [2.949, 0.899, 18.286], [8.024, 2.594, 22.347], [9.666, 7.866, 19.753], [2.772, 2.595, 22.335], [5.738, 7.693, 18.128], [8.26, 2.625, 20.146], [9.435, 7.841, 21.867], [0.534, 7.884, 18.219], [1.652, 6.15, 18.292], [6.996, 9.454, 18.341], [4.182, 7.842, 21.857], [3.918, 8.778, 16.081], [0.094, 6.583, 13.87], [9.441, 2.111, 15.088], [8.705, 9.838, 14.488], [1.253, 2.649, 16.202], [5.744, 4.592, 18.03], [0.326, 0.778, 18.036], [2.423, 5.451, 13.768], [8.205, 9.589, 20.157], [0.377, 0.204, 15.314], [5.461, 9.76, 19.6], [5.745, 6.799, 13.396], [7.957, 3.94, 14.791], [5.424, 10.164, 11.755], [1.838, 6.266, 16.147], [6.767, 0.906, 15.036], [3.088, 7.906, 18.188], [2.256, 9.486, 12.564], [6.938, 2.818, 16.302], [4.374, 4.613, 15.859]]}, "structure_after_r2SCAN": {"cell_angstrom": [10.5, 10.5, 29.0], "elements": "O O O O Si Si O Si Si Si Si O O Si O O O O Si O O O Si O O O Si Si O Si Si Si Si O O O O Si O O O Si O Si O O O O Si O O O O O O Si Si O Si O O O O O Si O O O O Si O O Hf O O O O O O O O O O O O O O Hf O Hf O Hf O O Hf O O O O O Hf Hf O Hf O O O O O Hf O Hf Hf Hf O Hf O Hf O Hf O O O O O O Hf Hf Hf O Hf O O O Hf Hf Hf O O O O Hf Hf O Pm O O O O O O O O Pm O Lu Lu Lu O Pm O Lu O Pm", "tags": "11100110101111110100100100100100010101110111101110000011010011101010010111211112112221122211221212112121222222211222121212121112221211212112111211111111111111111111", "positions_angstrom": [[4.326, 3.183, 10.901], [9.546, 7.581, 11.308], [2.722, 2.965, 12.91], [1.158, 9.436, 7.205], [10.282, 9.322, 8.011], [7.584, 4.117, 11.639], [3.343, 0.677, 11.074], [3.871, 9.848, 6.519], [1.604, 4.121, 12.82], [7.702, 5.45, 6.47], [4.582, 8.749, 8.999], [3.95, 5.89, 11.454], [1.4, 4.54, 11.258], [9.167, 6.687, 12.594], [4.137, 8.434, 12.066], [0.258, 3.508, 13.488], [6.388, 6.367, 6.271], [1.751, 7.622, 11.553], [8.786, 3.986, 8.863], [4.925, 8.612, 6.349], [10.338, 4.296, 9.205], [4.45, 1.598, 8.84], [5.206, 7.167, 7.032], [0.094, 9.994, 12.216], [5.641, 7.363, 8.597], [8.546, 9.056, 5.431], [3.232, 7.337, 11.136], [4.771, 2.083, 7.327], [7.656, 3.997, 5.736], [1.363, 4.104, 9.682], [1.164, 9.407, 5.593], [3.706, 4.853, 7.927], [9.131, 0.048, 5.834], [4.831, 4.882, 9.089], [3.899, 6.18, 6.992], [8.075, 3.511, 10.224], [9.299, 10.493, 7.464], [-0.496, 3.465, 14.984], [3.421, 7.816, 9.628], [7.272, 3.065, 12.778], [9.624, 7.906, 7.55], [9.672, 9.201, 11.14], [1.865, 8.29, 14.12], [7.79, 9.131, 13.227], [5.552, 9.658, 9.849], [0.422, 7.996, 5.185], [2.038, 2.601, 9.645], [6.269, 5.032, 11.308], [4.823, 4.709, 10.684], [3.931, 3.467, 7.095], [6.352, 2.299, 7.195], [4.395, 0.877, 6.284], [0.125, 0.099, 5.127], [2.744, 9.601, 5.334], [7.849, 7.472, 13.275], [3.487, 1.985, 10.111], [9.46, 7.758, 5.915], [8.139, 9.649, 11.692], [7.792, 2.586, 6.541], [8.871, 6.288, 5.694], [9.183, 4.794, 15.251], [6.203, 9.36, 13.438], [8.662, 5.218, 12.208], [8.246, 1.367, 5.552], [3.435, 1.91, 13.97], [8.867, 2.793, 7.752], [2.45, 0.562, 14.035], [2.251, 5.004, 8.626], [7.91, 5.144, 8.076], [1.275, 6.8, 14.372], [3.472, 9.816, 8.107], [10.214, 9.479, 9.638], [0.784, 2.851, 18.05], [2.126, 6.396, 19.748], [0.398, 9.903, 23.558], [4.876, 1.295, 13.452], [-0.689, 9.922, 19.684], [5.325, 10.231, 16.331], [5.607, 5.259, 14.352], [5.64, 6.404, 23.561], [2.088, 9.881, 19.906], [0.989, 9.886, 16.201], [0.712, 8.152, 21.742], [8.455, 9.908, 23.509], [8.452, 6.412, 23.516], [4.17, 7.288, 15.103], [-0.624, 2.853, 19.604], [4.493, 1.155, 23.13], [3.242, 4.662, 21.548], [7.084, 6.408, 22.039], [7.143, 1.109, 17.908], [3.497, 8.137, 19.442], [3.242, 1.155, 21.543], [5.968, 4.657, 21.746], [6.133, 6.429, 18.384], [5.967, 1.156, 21.745], [4.592, 2.731, 19.113], [3.198, 6.415, 23.506], [-0.585, 6.406, 19.671], [2.303, 4.61, 17.782], [4.496, 4.656, 23.133], [3.326, 1.174, 19.489], [5.966, 8.157, 21.748], [3.494, 4.626, 19.363], [0.715, 1.155, 21.741], [8.494, 1.156, 21.555], [8.454, 2.906, 23.51], [5.641, 9.907, 23.561], [0.713, 4.659, 21.736], [1.83, 9.904, 22.025], [3.199, 9.907, 23.498], [8.665, 1.137, 19.391], [0.757, 9.918, 18.18], [-0.75, 1.154, 23.136], [8.494, 4.659, 21.556], [4.492, 8.156, 23.134], [-0.228, 4.673, 17.931], [-0.75, 4.655, 23.137], [7.38, 6.432, 19.947], [-0.752, 8.153, 23.14], [7.403, 8.084, 17.913], [0.396, 6.401, 23.56], [7.456, 4.779, 17.961], [0.397, 2.908, 23.552], [4.657, 6.35, 19.773], [2.115, 2.963, 19.866], [6.28, 3.093, 18.026], [1.833, 6.406, 22.028], [7.082, 9.906, 22.037], [3.2, 2.907, 23.497], [8.87, 4.658, 19.45], [5.641, 2.906, 23.557], [3.593, 2.739, 15.318], [2.137, 1.149, 17.94], [7.084, 2.906, 22.036], [8.805, 8.138, 19.44], [1.832, 2.908, 22.023], [4.883, 8.014, 17.901], [7.355, 2.925, 19.834], [8.495, 8.153, 21.555], [-0.297, 8.123, 17.918], [0.848, 6.413, 18.045], [6.146, 9.722, 18.103], [3.242, 8.155, 21.545], [3.213, 9.112, 15.927], [-0.19, 6.73, 13.694], [8.904, 2.229, 14.873], [8.516, 9.942, 14.39], [0.642, 2.868, 15.974], [4.94, 4.84, 17.727], [-0.466, 1.124, 17.83], [2.084, 5.455, 13.696], [7.311, 9.873, 19.878], [0.064, 0.563, 14.681], [4.57, 10.075, 19.304], [5.366, 7.117, 13.497], [7.29, 4.122, 14.66], [5.284, 10.383, 11.732], [1.395, 6.432, 15.948], [6.638, 0.934, 15.016], [2.257, 8.258, 17.895], [2.127, 9.585, 12.379], [6.333, 2.908, 16.054], [3.639, 4.957, 15.72]]}, "notes_on_the_results": {"known_limit": "Where our DFT code holds a lanthanide's 4f shell in the core, it uses pslibrary's PAW files with an added f projector. That projector was set by agreement with VASP, so a repeat in VASP isn't wholly independent. "}, "run_times": ["melt and quench of 2 cells with the learned potential PET-MAD, 64 runs (164 atoms): 2,799 to 5,466 s each on 4 vCPUs (AMD EPYC, Intel Xeon).", "r²SCAN relaxation in our DFT code, 128 runs (164 atoms): 192 to 1,588 s each on 16 vCPUs (AMD EPYC, Intel Xeon).", "HSE06 single point in our DFT code, 4 runs (164 atoms): 889 to 1,066 s each on 16 vCPUs (Intel Xeon)."]}